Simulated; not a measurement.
{"material": "amorphous SiO₂/largely crystalline HfO₂ with an oxide layer of 50% Sc and 50% Sr", "family": "dipole layers between amorphous silica and largely crystalline hafnia", "design": {"dopant": "Sr", "codopant": "Sc", "share": 50}, "added_cations_1e14_per_cm2": {"Sc": 3.63, "Sr": 3.63}, "method": "Learned potentials made this structure. NEP89 quenched the two films, and PET-MAD relaxed them, and then, with every mass set to 25 u, melted the middle of the stack at 5000 K, held it at 3200 K for 4.5 ps, cooled it to 1400 K in 9 ps and then to 100 K, and relaxed it. r²SCAN at 500 eV (PAW, Γ point, dipole correction) then relaxed it for up to 12 steps, towards 0.12 eV/Å. Atoms tagged 0 stayed where the potentials put them, and those tagged 2 moved as one body. The undoped stacks' and crystalline oxides' values were calculated beforehand in the DFT code, with the same PAW files. A threshold shift is the vacuum step of a blank, which is the same stack with a layer of HfO₂, less this stack's.", "check_against_measurements": "This method missed its check: for six elements, differences between mean shifts were 0.32 V off, where 0.25 was allowed and predicting no change gives 0.44. That supports a large change's direction, and not its size. The other quantities are unchecked. Measured with Sc alone, in other stacks: −0.05 V for a whole film of its oxide, with fixed charge taken out (Adachi et al., ECS Transactions 11(4), 157, 2007). Measured with Sr alone, in other stacks: the most negative of five caps of unknown dose (Kirsch et al., Applied Physics Letters, 2008), whose shifts were 0.25 to 0.6 V in size (Sivasubramani et al., VLSI Symposium 2007).", "limits": "There is no silicon channel, gate metal or fixed charge, and the layer was put at the interface by hand. The potentials have no explicit long-range electrostatics. PET-MAD's energies favour large dipoles more than r²SCAN's do, so it probably exaggerates differences between layers. The slab's free faces can set its gap. The melt's height is fixed by an assumed volume for each oxide, which the added thickness mostly repeats.", "note": "This is one small glass. Its step scatters from glass to glass by 0.6 to 1.2 V, depending on the layer, so only the mean of many is a prediction. A state's shares are as the DFT code divides it among the atoms, and another division would give other shares.", "zero_of_the_shifts": "The blank only adds HfO₂ to HfO₂, which should shift nothing, yet its vacuum step lies 0.26 ± 0.05 V from that of the stack with no layer, for an unknown cause. So the zero of these shifts is unsure by about that much, and those from the blank were mostly more negative than the measured ones.", "threshold_shift_of_all_cells_V": {"mean": -0.715, "standard_error": 0.079, "cells": 128, "mean_from_the_stack_with_no_layer": -0.45}, "r2SCAN": {"vacuum_step_hafnia_less_silica_eV": -2.116, "slab_gap_eV": 3.361, "highest_filled_state_shares": {"O": 0.96, "Si": 0.04, "Hf": 0.0, "Sr": 0.0, "Sc": 0.0}, "lowest_empty_state_shares": {"O": 0.38, "Si": 0.01, "Hf": 0.27, "Sr": 0.02, "Sc": 0.31}, "threshold_shift_V": 0.22, "largest_force_left_eV_per_angstrom": 0.069, "dopants": {"Sc": {"effective_coordination_number": 5.4, "oxygen_bond_angstrom": 2.094, "share_of_its_oxygens_on_Si": 0.33, "share_of_its_oxygens_on_Hf": 0.67}, "Sr": {"effective_coordination_number": 4.69, "oxygen_bond_angstrom": 2.493, "share_of_its_oxygens_on_Si": 0.82, "share_of_its_oxygens_on_Hf": 0.18}}, "Si_O_Si_bridges": 42, "oxygens_on_one_Si": 13, "O_O_bonds": 0}, "structure_from_the_learned_potentials": {"cell_angstrom": [10.5, 10.5, 29.0], "elements": "O O O O Si Si O Si Si Si Si O O Si O O O O Si O O O Si O O O Si Si O Si Si Si Si O O O O Si O O O Si O Si O O O O Si O O O O O O Si Si O Si O O O O O Si O O O O Si O O Hf O O O O O O O O O O O O O O Hf O Hf O Hf O O Hf O O O O O Hf Hf O Hf O O O O O Hf O Hf Hf Hf O Hf O Hf O Hf O O O O O O Hf Hf Hf O Hf O O O Hf Hf Hf O O O O Hf Hf O Sr Sc O O O Sr O Sc O O O Sr Sc O O O Sc Sr", "tags": "111001101011111101001001001001000101011101111011100000110100111010100101112111121122211222112212121121212222222112221212121211122212112121121112111111111111111111", "positions_angstrom": [[1.861, 3.753, 11.056], [1.854, 10.243, 14.153], [7.958, 7.677, 13.157], [1.158, 9.436, 7.388], [10.282, 9.322, 8.194], [6.44, 7.655, 12.561], [4.854, 3.509, 14.438], [3.871, 9.848, 6.702], [1.08, 9.162, 13.207], [7.702, 5.45, 6.653], [3.416, 0.381, 9.524], [3.747, 7.04, 10.704], [1.215, 6.309, 10.857], [1.091, 0.537, 15.389], [4.336, 1.261, 15.367], [0.05, 9.785, 12.141], [6.388, 6.367, 6.454], [0.749, 1.578, 11.955], [8.786, 3.986, 9.046], [4.925, 8.612, 6.532], [10.223, 4.569, 9.562], [4.45, 1.598, 9.023], [5.206, 7.167, 7.215], [0.384, 3.92, 13.221], [5.641, 7.363, 8.78], [8.546, 9.056, 5.614], [2.53, 6.882, 11.756], [4.771, 2.083, 7.51], [7.656, 3.997, 5.919], [1.257, 4.847, 10.051], [1.164, 9.407, 5.776], [3.706, 4.853, 8.11], [9.131, 0.048, 6.017], [4.795, 5.03, 9.368], [3.899, 6.18, 7.175], [8.008, 3.37, 10.336], [9.299, 10.493, 7.647], [8.107, 1.905, 11.097], [4.261, 10.303, 10.79], [6.765, 0.937, 10.866], [9.624, 7.906, 7.733], [0.369, 0.391, 10.787], [2.22, 8.418, 12.315], [5.543, 0.214, 11.659], [5.089, 1.196, 12.878], [0.422, 7.996, 5.368], [1.896, 0.675, 9.982], [6.24, 6.7, 11.239], [5.127, 6.496, 10.05], [3.931, 3.467, 7.278], [6.352, 2.299, 7.378], [4.395, 0.877, 6.467], [0.125, 0.099, 5.31], [2.744, 9.601, 5.517], [5.606, 7.136, 13.855], [1.428, 2.946, 12.44], [9.46, 7.758, 6.098], [1.785, 1.811, 16.088], [7.792, 2.586, 6.724], [8.871, 6.288, 5.878], [6.148, 9.277, 12.233], [9.357, 1.071, 10.474], [10.118, 0.995, 14.804], [8.246, 1.367, 5.735], [4.224, 2.092, 13.928], [8.867, 2.793, 7.936], [2.775, 2.485, 13.304], [2.251, 5.004, 8.809], [7.91, 5.144, 8.259], [4.696, 10.364, 16.156], [3.472, 9.816, 8.29], [0.047, 9.53, 9.751], [1.697, 2.367, 18.094], [0.626, 5.986, 19.744], [1.567, 9.408, 23.687], [2.63, 6.043, 13.075], [8.309, 6.466, 16.028], [0.855, 4.249, 17.922], [3.302, 5.741, 19.909], [6.809, 5.91, 23.69], [3.27, 9.348, 19.987], [5.751, 2.355, 19.271], [1.881, 7.658, 21.87], [9.624, 9.413, 23.637], [9.621, 5.917, 23.644], [3.305, 7.59, 18.177], [3.442, 3.727, 17.912], [5.662, 0.66, 23.258], [4.412, 4.168, 21.677], [8.254, 5.914, 22.168], [5.788, 9.306, 19.813], [4.7, 7.558, 19.573], [4.411, 0.66, 21.672], [7.137, 4.162, 21.874], [7.478, 5.98, 18.099], [7.136, 0.662, 21.874], [0.83, 7.425, 17.605], [4.367, 5.92, 23.635], [8.552, 5.989, 19.958], [5.861, 5.83, 19.53], [5.665, 4.162, 23.261], [4.435, 0.646, 19.527], [7.135, 7.662, 21.876], [4.676, 4.032, 19.591], [1.884, 0.66, 21.87], [9.664, 0.662, 21.684], [9.623, 2.412, 23.639], [6.81, 9.412, 23.69], [1.882, 4.164, 21.864], [2.999, 9.41, 22.154], [4.368, 9.413, 23.627], [9.735, 0.793, 19.602], [2.111, 9.248, 18.046], [0.419, 0.66, 23.265], [9.663, 4.164, 21.685], [5.661, 7.661, 23.262], [0.49, 9.514, 19.361], [0.42, 4.161, 23.265], [8.518, 9.368, 20.085], [0.417, 7.659, 23.268], [0.642, 9.827, 16.479], [1.566, 5.907, 23.688], [8.073, 0.582, 18.316], [1.566, 2.414, 23.681], [10.358, 1.464, 17.782], [5.646, 9.416, 15.277], [4.428, 4.242, 16.218], [3.002, 5.912, 22.156], [8.252, 9.412, 22.166], [4.369, 2.413, 23.626], [9.968, 4.194, 19.57], [6.81, 2.412, 23.685], [8.531, 2.496, 20.005], [3.343, 2.437, 20.08], [8.254, 2.412, 22.164], [10.019, 7.703, 19.633], [3.001, 2.413, 22.152], [6.051, 4.476, 17.315], [8.596, 4.267, 18.054], [9.664, 7.659, 21.684], [8.711, 7.813, 18.119], [2.094, 5.854, 18.185], [7.178, 9.3, 18.432], [4.411, 7.66, 21.674], [8.992, 3.24, 14.516], [7.393, 2.623, 18.058], [0.293, 8.097, 14.202], [5.425, 0.122, 17.632], [6.188, 7.642, 17.604], [3.408, 7.626, 14.737], [8.186, 2.068, 12.685], [9.865, 7.934, 16.192], [3.319, 9.529, 16.394], [0.6, 2.443, 19.871], [8.336, 9.264, 15.888], [10.104, 6.196, 12.748], [6.889, 7.822, 15.361], [2.799, 0.673, 18.343], [3.212, 5.747, 16.292], [7.799, 2.081, 16.205], [9.044, 0.617, 16.48], [8.445, 10.197, 13.29]]}, "structure_after_r2SCAN": {"cell_angstrom": [10.5, 10.5, 29.0], "elements": "O O O O Si Si O Si Si Si Si O O Si O O O O Si O O O Si O O O Si Si O Si Si Si Si O O O O Si O O O Si O Si O O O O Si O O O O O O Si Si O Si O O O O O Si O O O O Si O O Hf O O O O O O O O O O O O O O Hf O Hf O Hf O O Hf O O O O O Hf Hf O Hf O O O O O Hf O Hf Hf Hf O Hf O Hf O Hf O O O O O O Hf Hf Hf O Hf O O O Hf Hf Hf O O O O Hf Hf O Sr Sc O O O Sr O Sc O O O Sr Sc O O O Sc Sr", "tags": "111001101011111101001001001001000101011101111011100000110100111010100101112111121122211222112212121121212222222112221212121211122212112121121112111111111111111111", "positions_angstrom": [[1.905, 3.666, 11.003], [2.013, 10.086, 14.002], [8.012, 7.605, 13.128], [1.158, 9.436, 7.388], [10.282, 9.322, 8.194], [6.511, 7.548, 12.479], [5.123, 3.433, 14.176], [3.871, 9.848, 6.702], [1.124, 9.07, 13.084], [7.702, 5.45, 6.653], [3.442, 0.369, 9.514], [3.806, 6.942, 10.69], [1.221, 6.226, 10.833], [1.276, 0.381, 15.232], [4.596, 1.277, 15.282], [0.035, 9.749, 12.125], [6.388, 6.367, 6.454], [0.864, 1.491, 11.995], [8.786, 3.986, 9.046], [4.925, 8.612, 6.532], [10.225, 4.522, 9.583], [4.45, 1.598, 9.023], [5.206, 7.167, 7.215], [0.534, 3.841, 13.229], [5.641, 7.363, 8.78], [8.546, 9.056, 5.614], [2.55, 6.8, 11.68], [4.771, 2.083, 7.51], [7.656, 3.997, 5.919], [1.268, 4.773, 10.036], [1.164, 9.407, 5.776], [3.706, 4.853, 8.11], [9.131, 0.048, 6.017], [4.836, 4.977, 9.326], [3.899, 6.18, 7.175], [7.995, 3.36, 10.325], [9.299, 10.493, 7.647], [8.169, 1.888, 11.055], [4.324, 10.23, 10.721], [6.896, 0.827, 10.803], [9.624, 7.906, 7.733], [0.419, 0.37, 10.782], [2.217, 8.341, 12.144], [5.646, 0.088, 11.535], [5.231, 1.031, 12.789], [0.422, 7.996, 5.368], [1.931, 0.653, 9.982], [6.321, 6.563, 11.186], [5.181, 6.426, 10.015], [3.931, 3.467, 7.278], [6.352, 2.299, 7.378], [4.395, 0.877, 6.467], [0.125, 0.099, 5.31], [2.744, 9.601, 5.517], [5.674, 7.041, 13.78], [1.55, 2.869, 12.413], [9.46, 7.758, 6.098], [2.028, 1.626, 15.909], [7.792, 2.586, 6.724], [8.871, 6.288, 5.878], [6.227, 9.138, 12.077], [9.48, 1.165, 10.438], [10.298, 0.852, 14.68], [8.246, 1.367, 5.735], [4.42, 2.019, 13.772], [8.867, 2.793, 7.936], [2.95, 2.423, 13.21], [2.251, 5.004, 8.809], [7.91, 5.144, 8.259], [4.985, 10.3, 15.96], [3.472, 9.816, 8.29], [0.056, 9.531, 9.748], [1.972, 2.183, 17.883], [0.925, 5.784, 19.56], [1.895, 9.197, 23.48], [2.638, 5.978, 13.013], [8.52, 6.284, 15.803], [1.136, 4.06, 17.736], [3.602, 5.551, 19.682], [7.137, 5.699, 23.483], [3.575, 9.134, 19.767], [6.051, 2.167, 19.131], [2.209, 7.446, 21.663], [9.952, 9.202, 23.43], [9.949, 5.706, 23.438], [3.573, 7.415, 17.934], [3.72, 3.467, 17.72], [5.99, 0.449, 23.052], [4.739, 3.956, 21.47], [8.581, 5.702, 21.961], [6.091, 9.102, 19.589], [4.988, 7.382, 19.333], [4.739, 0.449, 21.465], [7.465, 3.951, 21.667], [7.74, 5.755, 17.916], [7.464, 0.45, 21.667], [1.088, 7.231, 17.404], [4.695, 5.709, 23.428], [8.856, 5.751, 19.764], [6.158, 5.646, 19.341], [5.993, 3.95, 23.055], [4.733, 0.464, 19.324], [7.463, 7.451, 21.67], [4.957, 3.841, 19.376], [2.212, 0.449, 21.663], [9.992, 0.45, 21.477], [9.951, 2.2, 23.432], [7.138, 9.201, 23.483], [2.21, 3.953, 21.657], [3.327, 9.198, 21.947], [4.696, 9.202, 23.42], [10.053, 0.589, 19.406], [2.397, 9.085, 17.834], [0.747, 0.448, 23.058], [9.991, 3.953, 21.478], [5.989, 7.45, 23.056], [0.778, 9.319, 19.151], [0.747, 3.949, 23.059], [8.825, 9.137, 19.877], [0.745, 7.448, 23.061], [0.876, 9.662, 16.329], [1.894, 5.695, 23.481], [8.349, 0.396, 18.187], [1.894, 2.202, 23.474], [10.583, 1.329, 17.589], [5.989, 9.434, 15.051], [4.694, 3.981, 16.027], [3.33, 5.7, 21.95], [8.579, 9.201, 21.959], [4.697, 2.201, 23.419], [10.254, 3.988, 19.36], [7.138, 2.2, 23.479], [8.839, 2.316, 19.81], [3.654, 2.242, 19.895], [8.582, 2.2, 21.958], [10.318, 7.489, 19.433], [3.328, 2.202, 21.945], [6.291, 4.263, 17.159], [8.875, 4.069, 17.824], [9.992, 7.447, 21.477], [8.971, 7.545, 17.954], [2.367, 5.672, 17.982], [7.498, 9.095, 18.219], [4.739, 7.449, 21.467], [9.128, 3.166, 14.484], [7.666, 2.406, 17.926], [0.384, 7.986, 14.095], [5.695, -0.006, 17.453], [6.428, 7.449, 17.409], [3.48, 7.455, 14.653], [8.236, 2.038, 12.647], [10.055, 7.756, 16.05], [3.618, 9.437, 16.186], [0.904, 2.228, 19.675], [8.495, 9.083, 15.934], [10.134, 6.087, 12.713], [7.048, 7.666, 15.23], [3.062, 0.49, 18.187], [3.494, 5.492, 16.134], [7.953, 1.852, 16.051], [9.257, 0.448, 16.336], [8.393, 10.175, 13.253]]}, "run_times": ["melt and quench of 2 cells with the learned potential PET-MAD, 64 runs (162 atoms): 1,805 to 4,701 s each on 4 vCPUs (AMD EPYC, Intel Xeon).", "r²SCAN relaxation, 128 runs (162 atoms): 118 to 1,779 s each on 16 vCPUs (AMD EPYC, Intel Xeon).", "HSE06 single point, 4 runs (162 atoms): 430 to 992 s each on 16 vCPUs (AMD EPYC, Intel Xeon)."]}